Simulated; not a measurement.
{"formula": "Ba3Sb2", "space_group": "P-3m1", "property": "lattice thermal conductivity", "of": {"temperature_K": 300}, "method": {"name": "the phonons' Boltzmann equation with three-phonon, four-phonon and isotope scattering, and wave-like tunnelling between branches, on forces from r²SCAN+rVV10", "program": "The DFT code, phono3py 4.13 and FourPhonon 1.3, with our own scripts for the force constants", "known_error": "In our test of r²SCAN near 300 K on 44 crystals that are bonded in three dimensions, it lay typically 13% above single crystals' measured values and 50% above polycrystals', and one in ten was off by a factor of 2."}, "notes": ["The conductivity is a mean over directions, for the perfect lattice as it is at 0 K, whether or not that survives to this temperature.", "The force constants were fitted to the forces in 114 randomly displaced supercells, with Born charges found by perturbation theory with r²SCAN.", "The strongest bonds set the cubic forces' share, which says little of a loosely held atom.", "The carriers' medians are weighted by the heat that each mode carries, and that of the free path needn't be the product of the other two. These medians follow whichever modes still carry the heat, so more scattering can raise them.", "Branches are counted from the lowest at each wavevector.", "The phonons' mesh has 2,475 wavevectors, and a listed mode's share of the heat is that of all its equivalent wavevectors together. The modes nearest Γ also stand for the longer waves that the mesh misses, so their shares, and those of the lowest frequencies, depend on the mesh.", "Tunnelling between branches is in the conductivity, and is left out of the shares of the heat and of the medians.", "An element's sites are numbered in the order in which the structure lists them.", "Wavevectors q are in the reciprocal axes of the conventional cell.", "The values leave out spin–orbit coupling."], "caution": "The crystal's structure or ground state is in some doubt; see the notes after the results.", "structure": {"cell": {"a": 5.888, "c": 7.326}, "sites": [["Ba", "1a", 0, 0, 0], ["Ba", "2d", "1/3", "2/3", 0.3028], ["Sb", "2d", "1/3", "2/3", 0.7877]], "relaxed_in": "r²SCAN+rVV10", "starting_structure": "a calculated one from the Open Quantum Materials Database"}, "values": {"conductivity_W_per_m_K": 1.2, "conductivity_by_axis_W_per_m_K": {"a": 1.2, "b": 1.2, "c": 1.1}, "isotopically_pure_conductivity_W_per_m_K": 1.2, "conductivity_in_100_nm_grains_W_per_m_K": 0.87, "conductivity_by_axis_within_one_100_nm_grain_W_per_m_K": {"a": 0.91, "b": 0.91, "c": 0.79}, "frequency_below_which_heat_is_carried_in_100_nm_grains_cm-1": {"50%": 38, "90%": 93}, "percent_of_heat_by_the_lowest_three_branches_in_100_nm_grains": 60, "lattice_thermal_diffusivity_mm2_per_s": 1.3, "isochoric_heat_capacity_MJ_per_m3_K": 0.93, "heat_carriers": {"median_free_path_nm": 19, "median_speed_km_per_s": 1.6, "median_lifetime_ps": 11, "percent_of_heat_capacity_that_carries_half_the_heat": 1.4}, "frequency_below_which_heat_is_carried_cm-1": {"50%": 30, "90%": 80}, "percent_of_heat_by_frequency_cm-1": {"0 to 10": 8, "10 to 20": 23, "20 to 30": 19, "30 to 40": 14, "40 to 50": 6, "50 to 60": 10, "60 to 70": 6, "70 to 80": 4, "80 to 90": 2, "90 to 100": 4, "over 100": 5}, "percent_of_heat_by_branch": {"1": 13, "2": 34, "3": 24, "4": 7, "5": 5, "6": 3, "7 to 15": 15}, "modes_that_carry_the_most_heat": [{"branch": 2, "at": "q = (1/15, 1/15, 0)", "equivalent_wavevectors": 6, "frequency_cm-1": 14, "speed_km_per_s": 1.9, "lifetime_ps": 180, "percent_of_heat": 3.6}, {"branch": 3, "at": "q = (1/15, 0, 0)", "equivalent_wavevectors": 6, "frequency_cm-1": 14, "speed_km_per_s": 3.2, "lifetime_ps": 44, "percent_of_heat": 3.4}, {"branch": 3, "at": "q = (0, 1/15, 1/11)", "equivalent_wavevectors": 6, "frequency_cm-1": 19, "speed_km_per_s": 3.2, "lifetime_ps": 42, "percent_of_heat": 2.8}, {"branch": 2, "at": "q = (1/15, 0, 1/11)", "equivalent_wavevectors": 6, "frequency_cm-1": 11, "speed_km_per_s": 1.8, "lifetime_ps": 110, "percent_of_heat": 2.5}, {"branch": 2, "at": "q = (1/15, 0, 0)", "equivalent_wavevectors": 6, "frequency_cm-1": 8, "speed_km_per_s": 1.8, "lifetime_ps": 93, "percent_of_heat": 2.3}, {"branch": 2, "at": "q = (1/15, 0, 2/11)", "equivalent_wavevectors": 6, "frequency_cm-1": 17, "speed_km_per_s": 1.8, "lifetime_ps": 120, "percent_of_heat": 1.9}, {"branch": 3, "at": "q = (1/15, 1/15, 1/11)", "equivalent_wavevectors": 12, "frequency_cm-1": 27, "speed_km_per_s": 3.1, "lifetime_ps": 16, "percent_of_heat": 1.6}, {"branch": 2, "at": "q = (2/15, 1/15, 0)", "equivalent_wavevectors": 12, "frequency_cm-1": 21, "speed_km_per_s": 1.8, "lifetime_ps": 49, "percent_of_heat": 1.6}], "heat_capacity_weighted_anharmonic_linewidth_percent_of_frequency": 3.2, "cubic_forces_at_classical_thermal_displacements_percent_of_harmonic": 20, "four_phonon_percent_of_heat_carrying_phonons_scattering": 11, "tunnelling_percent_of_conductivity": 7}, "ground_state": {"method": "r²SCAN+rVV10", "program": "dft", "energy_above_hull_meV_per_atom": 23, "magnetic_order": "none"}, "notes_on_the_results": {"notes": ["The conductivity would be 12% higher without four-phonon scattering, and unchanged in the relaxation-time approximation.", "Our own correction for the longest sound waves, which phono3py's mesh samples poorly, gives 8% of the conductivity.", "The grains' walls are taken to scatter every phonon. The conductivity in grains includes 0.09 W/(m K) of tunnelling, which was calculated again with the walls' scattering added to the modes' widths. The values by axis within one grain include tunnelling.", "Tunnelling isn't calculated again for the mean values without four-phonon scattering and with one isotope of each element, but is held at 0.09 W/(m K).", "By the fitted force constants, the lowest optical mode at Γ is 61 cm⁻¹, moving the atoms mostly perpendicular to c, with 58% of its kinetic energy on Ba (58% on Ba2) and 42% on Sb; and the lowest mode of the waves that double the cell, at A, is 30 cm⁻¹, moving the atoms mostly perpendicular to c, with 63% of its kinetic energy on Ba (34% on Ba2 and 30% on Ba1) and 37% on Sb. Under 40 cm⁻¹ the fit can be off by tens of cm⁻¹, and can hide a weak instability. A mode can be low because its atoms are heavy, so these shares needn't show which atom is held most loosely.", "A separate calculation of its harmonic spectrum, by frozen waves, found no imaginary mode at its own wavevectors.", "The remaining notes are on the crystal's structure and ground state.", "The crystal lies 23 meV per atom above another structure of this formula, one from our own calculations in space group Pnma.", "In r²SCAN+rVV10, a gap as narrow as this crystal's is often half the real one, or less."]}, "run_times": {"this_property": ["Drawing of randomly displaced supercells: 1 s on 4 vCPUs (AMD EPYC).", "r²SCAN+rVV10 single point, 118 runs: from 13 s (25 atoms, 18 k-points) to 44 s (30 atoms, 36 k-points) on 16 vCPUs, summing to 42 min.", "r²SCAN DFPT permittivity and Born charges with their ground state (5 atoms, 240 k-points, further k-points of its own for the field's response): 19 s on 16 vCPUs (AMD EPYC).", "phono3py and FourPhonon, phonon Boltzmann transport with three-phonon scattering and randomly sampled four-phonon processes, after a fit of force constants to given forces (5 atoms, 2,475 three-phonon q-points): 3.1 min on 16 vCPUs (AMD EPYC).", "Together these used 12 vCPU-hours."]}}